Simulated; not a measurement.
{"formula": "Ta7Fe6", "space_group": "R-3m", "property": "thermal expansion", "method": {"name": "the quasi-harmonic approximation to first order (Grüneisen's relation), by finite displacements in r²SCAN", "program": "The DFT code for the forces and stresses, with our own scripts for the phonons and their sums", "known_error": "In our test of r²SCAN on 24 metals, mostly elements, the mean coefficient near 300 K was typically 10% from the measured one, and nine in ten were within 27%, while along an axis r²SCAN and PBEsol differed by up to 7 × 10⁻⁶/K in seven metals, and by 17 in a layered one."}, "notes": ["The phonons are frozen waves at 3 special wavevectors, in supercells of up to 26 atoms, with the crystal pulled and pushed by up to 0.8%.", "The modes and the stiffness are kept as at 0 K, so above 300 K a real crystal's coefficient usually rises further than these do.", "The full quasi-harmonic approximation, which lets the crystal soften as it swells and here, as a simplification, takes each frequency as a straight line in the strain, is no surer than the first order.", "The middle third of the modes may mix unlike ones, so its mean frequency may be that of none of them.", "The listed modes are at the volume of 0 K, and their Grüneisen parameters are for pressure from all sides. A single mode's is less sure than a group's, above all at a low frequency.", "In a metal the axes are much less sure than their mean.", "Left out are defects, melting and other changes of phase, and any anharmonicity beyond the modes' shift with strain.", "The spins are held in their order of 0 K at every temperature, so the change of volume as that order is lost, as in Invar, is left out too, as is their heat capacity.", "Heat's excitation of an ion's low-lying d or f levels isn't calculated, so where such levels are unequally filled the axes can be far off.", "In our test of r²SCAN on magnetic metals, the mean coefficient was 1% too high for Fe, 18% too high for Co, 19% too low for Ni (against values from memory), and 2.4 times the measured one for Cr, which is near its Néel point.", "A mean coefficient is over the directions, and at one temperature unless a range is named. The bulk moduli are Reuss's bound. Those at 0 and 300 K are the static lattice's at those temperatures' volumes, so they have only the softening that comes from swelling. The modes are grouped by frequency, and their Grüneisen parameters are weighted by heat capacity. Those, the thermal pressures and any compliances are at the volume of 0 K with zero-point motion, and the mean coefficient is the thermal pressure over three times the modulus there.", "Wavevectors q are in the reciprocal axes of the conventional cell.", "The values leave out spin–orbit coupling.", "The remaining notes are on the crystal's structure and ground state.", "r²SCAN can give a metal moments that are too large, or that the real one lacks, and can choose the wrong order."], "structure": {"cell": {"a": 4.928, "c": 27.499}, "sites": [["Ta", "3a", 0, 0, 0], ["Ta", "6c", 0, 0, 0.1667], ["Ta", "6c", 0, 0, 0.3491], ["Ta", "6c", 0, 0, 0.4526], ["Fe", "18h", 0.1642, 0.8358, 0.7443]], "relaxed_in": "r²SCAN", "starting_structure": "a calculated one from the Materials Project"}, "values": {"mean_linear_expansion_at_300_K_1e-6_per_K": 6.1, "expansion_by_axis_at_300_K_1e-6_per_K": {"a": 7.3, "b": 7.3, "c": 3.6}, "thermal_pressure_by_axis_at_300_K_MPa_per_K": {"a": 4.0, "b": 4.0, "c": 2.9}, "compliances_at_0_K_per_TPa": {"S11 + S12": 2.44, "S13": -0.86, "S33": 3.62}, "mean_linear_expansion_by_temperature_1e-6_per_K": {"100 K": 3.9, "200 K": 5.6, "300 K": 6.1, "400 K": 6.2, "500 K": 6.3, "700 K": 6.3, "1000 K": 6.3, "1300 K": 6.3}, "mean_linear_expansion_from_300_to_1000_K_1e-6_per_K": 6.3, "fully_quasi_harmonic_expansion_at_300_K_1e-6_per_K": 6.2, "mean_gruneisen_parameter_at_300_K": 1.35, "mean_frequency_by_third_of_the_modes_cm-1": {"lowest": 99, "middle": 170, "highest": 255}, "gruneisen_parameter_by_third_of_the_modes": {"lowest": 1.3, "middle": 1.4, "highest": 1.4}, "part_of_mean_expansion_by_third_of_the_modes_1e-6_per_K": {"lowest": 2.1, "middle": 2.1, "highest": 2.0}, "thermal_pressure_at_300_K_MPa_per_K": 3.6, "zero_point_swelling_percent_of_volume": 0.25, "volume_at_300_K_Å3_per_atom": 14.92, "density_at_300_K_g_per_cm3": 13.71, "static_bulk_modulus_GPa": 200, "bulk_modulus_at_0_K_GPa": 198, "bulk_modulus_at_300_K_GPa": 195, "heat_capacity_at_constant_pressure_at_300_K_J_per_K_mol_atoms": 24.0, "specific_heat_at_300_K_J_per_g_K": 0.195, "electrons_part_of_heat_capacity_J_per_K_mol_atoms": 0.5, "calculated_wavevectors": [{"at": "q = (0, 0, 3/2)", "percent_of_zone": 25.0, "modes_as_cm-1_and_gruneisen_parameter": [[41, 0.9], [41, 0.9], [41, 1.0], [41, 1.0], [81, 1.4], [85, 2.1], [102, 1.1], [102, 1.1], [103, 1.4], [107, 1.9], [121, 1.8], [121, 1.8], [123, 1.2], [137, 1.4], [143, 1.7], [143, 1.7], [159, 1.4], [159, 1.4], [163, 1.3], [163, 1.3], [165, 1.5], [165, 1.5], [169, 1.4], [169, 1.4], [204, 1.35], [209, 0.76], [210, 0.78], [225, 1.71], [236, 1.4], [236, 1.4], [243, 1.52], [246, 1.49], [246, 1.49], [281, 1.48], [281, 1.48], [284, 1.53], [284, 1.53], [333, 1.58], [333, 1.61]]}, {"at": "q = (1/2, 0, 1/2)", "percent_of_zone": 25.0, "modes_as_cm-1_and_gruneisen_parameter": [[82, 1.1], [85, 1.3], [90, 1.4], [91, 1.3], [99, 1.2], [104, 1.1], [104, 1.5], [108, 1.8], [112, 1.3], [113, 1.9], [114, 1.3], [126, 1.1], [127, 1.1], [134, 1.1], [135, 1.2], [138, 1.7], [146, 1.6], [152, 1.6], [157, 1.8], [170, 1.45], [170, 1.14], [174, 1.38], [200, 1.23], [215, 1.33], [220, 1.4], [222, 1.3], [223, 1.33], [223, 1.56], [228, 1.5], [233, 1.33], [234, 1.38], [242, 1.5], [250, 1.36], [252, 1.57], [255, 1.41], [257, 1.35], [268, 1.44], [301, 1.38], [305, 1.44]]}, {"at": "q = (0, 1/2, 1)", "percent_of_zone": 50.0, "modes_as_cm-1_and_gruneisen_parameter": [[83, 1.3], [88, 1.3], [90, 1.5], [96, 1.2], [98, 1.3], [99, 1.5], [100, 1.2], [102, 1.3], [107, 1.6], [115, 1.2], [120, 1.6], [122, 1.1], [131, 1.1], [133, 1.2], [138, 1.1], [138, 1.8], [146, 1.7], [151, 1.5], [157, 1.8], [170, 0.99], [170, 1.67], [175, 1.35], [199, 1.22], [216, 1.31], [218, 1.32], [221, 1.29], [223, 1.65], [224, 1.31], [230, 1.49], [233, 1.32], [235, 1.4], [240, 1.56], [248, 1.33], [253, 1.54], [257, 1.45], [259, 1.37], [267, 1.41], [302, 1.36], [304, 1.43]]}]}, "ground_state": {"method": "r²SCAN", "program": "dft", "energy_above_hull_meV_per_atom": 0, "magnetic_order": "antiferromagnetic"}, "notes_on_the_results": {"notes": ["As a check, a set that samples the zone more coarsely (one special wavevector, in a supercell of 26 atoms) gives a mean coefficient of 6.1 × 10⁻⁶/K and a mean Grüneisen parameter of 1.35, both at 300 K. Along an axis the two sets' coefficients differ by up to 0.6 × 10⁻⁶/K. Both sets were chosen by the learned potential PET-OMat, which gives 8.8 × 10⁻⁶/K for the mean coefficient at 300 K, on a structure that the potential relaxed and DFT didn't.", "In the coarser set of wavevectors, the Grüneisen parameters of the groups of modes differ by up to 0.02, and their mean frequencies by up to 5%.", "No mode at these wavevectors has a negative Grüneisen parameter.", "In DFT the crystal has no imaginary mode at the wavevectors that were calculated for these numbers, near the volume that zero-point motion gives it. The electrons are smeared by 0.25 eV, which can hide an instability that comes from states near the Fermi level. The crystal is stable throughout the zone in the learned potential PET-OMat, on a structure that the potential relaxed and DFT didn't.", "A separate calculation of its harmonic spectrum, by frozen waves, found no imaginary mode at its own wavevectors."]}, "run_times": {"this_property": ["The learned potential PET-OMat, relaxation, and quasi-harmonic phonons in supercells (13-atom unit cell): 67 s on 4 vCPUs (Intel Xeon).", "r²SCAN single point, 20 runs (13 atoms, 242 k-points, spin-polarised): 68 s to 2.2 min each on 4 vCPUs (Intel Xeon), summing to 36 min.", "r²SCAN single point, 128 runs (26 atoms, spin-polarised): from 79 s to 4.3 min (both of those: 72 k-points) on 16 vCPUs (Intel Xeon), summing to 4.8 h.", "Together these used 79 vCPU-hours."]}}